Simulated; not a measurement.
{"formula": "Sc4IrZn2Ga", "space_group": "R-3m", "property": "orbital make-up of the electronic states", "method": {"name": "r²SCAN, with Löwdin's projections of the states", "program": "our DFT code", "known_error": "In our tests on 61 crystals, our DFT code and VASP agreed within 0.05 eV on a centre and 1 point on a share nine times in ten, but another choice of orbitals often changes a share by 10 to 60% of itself, and typically moves a centre by 0.1 eV, or by 0.3 for an early metal's d and 0.7 for a metal's p."}, "notes": ["Our DFT code projects the states on free atoms' orbitals, made orthogonal by Löwdin's method, and our own script averages over energy, so counts and shares are approximate.", "A shell's centre is the mean energy of the middle 80% of its filled states, over all its element's atoms, and its marks are the means around their 10% and 90% points. Its count includes its share of the bonds, so a formally empty shell has one too.", "In our tests against measurement (in arXiv:1505.05245 and arXiv:2007.11150), r²SCAN put the d states of Zn and Cd 1.6 to 3.2 eV too high.", "Energies are from the Fermi level, and states are counted down to −12 eV, or −17 for Sc 3d, Zn 3d, Ga 4s and Ga 4p. A shell may have gaps between its marks, so its centre is a mean and needn't be a level. Weight in a distant band can pull a mark far out, and the centre too.", "Densities of states are of both spins, and are converged to about 5%, except beside narrow peaks and in dips. Those at the Fermi level are averaged over about 0.1 eV, so beside a steep edge they take in its tail.", "The rest of the states lies in shells that aren't named, such as most elements' outer s, or in no orbital, as between the atoms. Most metals' empty p shells aren't projected on, so their neighbours' counts and shares take in part of that weight.", "The d shell of Sc is wide enough to take in part of the neighbours' states, so its weight in the filled states and at the Fermi level can be too high.", "These states are calculated without spin–orbit coupling, which would split Ir 5d."], "structure": {"cell": {"a": 4.664, "c": 22.799}, "sites": [["Sc", "6c", 0, 0, 0.1216], ["Sc", "6c", 0, 0, 0.3723], ["Ir", "3a", 0, 0, 0], ["Zn", "6c", 0, 0, 0.2493], ["Ga", "3b", 0, 0, 0.5]], "relaxed_in": "r²SCAN", "starting_structure": "a calculated one from the Alexandria database"}, "values": {"filled_shells": {"Sc 3d": {"electrons_per_atom": 2.0, "centre_eV": -2.04, "lower_mark_eV": -5.0, "upper_mark_eV": -0.3}, "Ir 5d": {"electrons_per_atom": 8.1, "centre_eV": -2.95, "lower_mark_eV": -3.7, "upper_mark_eV": -2.1}, "Zn 3d": {"electrons_per_atom": 9.9, "centre_eV": -7.45, "lower_mark_eV": -7.5, "upper_mark_eV": -7.4}, "Ga 4s": {"electrons_per_atom": 1.3, "centre_eV": -6.62, "lower_mark_eV": -8.1, "upper_mark_eV": -4.0}, "Ga 4p": {"electrons_per_atom": 3.0, "centre_eV": -2.31, "lower_mark_eV": -5.3, "upper_mark_eV": -0.8}}, "states_at_the_fermi_level_per_eV_per_atom": 0.5, "mean_states_per_eV_per_atom_in_ranges_from_the_fermi_level": {"−1.5 to 0 eV": 0.54, "−0.3 to 0 eV": 0.54, "0 to 0.3 eV": 0.41, "0 to 1.5 eV": 0.79}, "shares_at_the_fermi_level_percent": {"Sc 3d": 70, "Ga 4p": 6, "Ir 5d": 4, "Zn 3d": 1, "the rest": 18}, "states_at_the_fermi_level_per_eV_per_atom_of_its_element": {"Sc 3d": 0.7, "Ir 5d": 0.17, "Zn 3d": 0.015, "Ga 4s": 0.011, "Ga 4p": 0.26}}, "ground_state": {"method": "r²SCAN", "program": "our DFT code", "energy_above_hull_meV_per_atom": 0, "magnetic_order": "none"}, "notes_on_the_results": {"notes": ["Within 1.5 eV of the Fermi level the density of states, per eV and atom and averaged over about 0.1 eV, is highest (1.68) at +1.45 eV. Within 1.5 eV of the Fermi level it is lowest (0.35) at +0.65 eV."]}, "run_times": {"this_property": ["Our DFT code, r²SCAN single point with density of states (8 atoms, 9×9×9 k-mesh, 17×17×17 k-mesh for the density of states): 22 s on 16 vCPUs (AMD EPYC)."]}}